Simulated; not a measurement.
{"formula": "Mg(ClO4)2·2H2O", "space_group": "C2/m", "property": "large polarons", "method": {"name": "r²SCAN+rVV10, by Fröhlich's model and Feynman's solution of it, from the band masses, the Born charges and the vibrations at Γ, with the response to a field in r²SCAN", "program": "dft", "known_error": "In our tests on six simple semiconductors and halides, the electrons' coupling lay within 20% of the value that follows from measurements in five (listed by Devreese, arXiv:cond-mat/0004497) and was half of it in CuCl (whose measured phonon we took from memory), and holes, edges of d or f bands and compounds of Pb, Bi or Po weren't tested."}, "notes": ["Masses are in electron masses, at the polar phonons' energy from each band edge, and α is the Fröhlich coupling. The model leaves out short-range forces, which can trap a carrier whatever its α.", "Here k is in the reciprocal vectors of the cell that is given.", "The remaining notes are on the crystal's structure and ground state.", "The gap in r²SCAN+rVV10 is typically 20 to 30% too narrow, by our tests."], "caution": "Some of these results are doubtful; see the notes after them.", "structure": {"cell": {"a": 13.952, "b": 5.232, "c": 5.235, "beta": 108.27}, "sites": [["Mg", "2a", 0, 0, 0], ["H", "8j", 0.1539, 0.1484, 0.8249], ["Cl", "4i", 0.3754, 0, 0.6743], ["O", "4i", 0.1207, 0, 0.8675], ["O", "4i", 0.3244, 0, 0.8736], ["O", "4i", 0.3062, 0, 0.4061], ["O", "8j", 0.0598, 0.2756, 0.2922]], "relaxed_in": "r²SCAN+rVV10", "starting_structure": "a calculated one from the Materials Project"}, "values": {"electron_frohlich_coupling": null, "electron_polaron_binding_meV": null, "electron_polaron_mass_m_e": null, "hole_frohlich_coupling": null, "hole_polaron_binding_meV": null, "hole_polaron_mass_m_e": null, "mean_longitudinal_polar_phonon_meV": null}, "ground_state": {"method": "r²SCAN+rVV10", "program": "dft", "energy_above_hull_meV_per_atom": 47, "magnetic_order": "none"}, "notes_on_the_results": {"notes": ["A vibration at Γ is imaginary, at 56i cm⁻¹, so the crystal would distort. That vibration's kinetic energy is 95% O.", "ε∞ is 2.25. What follows is for the undistorted crystal, and leaves out any vibration that stays imaginary with the long wave's own field. By the others, 1/ε∞ − 1/ε₀, as a mean over directions, is 0.297. The longitudinal polar modes that screen most lie between 25 and 149 meV. One mean stands for them only roughly. Of all this, only ε∞ counts as a value.", "Electrons, at Γ: the conductivity mass is 0.57, and α uses ⟨√m⟩² = 0.57. Summed over the polar modes, α is 3.97, and with a mean phonon of 52 meV the length √(ħ/2mω) is 11.4 Å. The polaron is bound by 217 meV, and its mass is 1.4. None of these numbers for the electrons counts as a value, since the crystal would distort.", "Holes, at a point near k = (0.36, 0, 0.42): the conductivity mass is 5.0, and α uses ⟨√m⟩² = 6.6. Summed over the polar modes, α is 13.91, and with a mean phonon of 50 meV the length √(ħ/2mω) is 3.4 Å. The polaron is bound by 1160 meV, and its mass is 8700. With the band's anisotropy, the coupling is taken to add to the polaron's mass as α = 17.92 would in a round band. By direction and band, the masses run from about 2.3 to 20 or more, so one mass stands for them only roughly. The polaron's binding and mass are unsure, since so strongly coupled a carrier may well trap itself and hop, which a large polaron's model doesn't describe. None of these numbers for the holes counts as a value, since the crystal would distort, and since in r²SCAN+rVV10 another valley at Γ, or a flat stretch of the band, lies within 0.05 eV of their edge, and the model leaves that out."]}, "run_times": {"this_property": ["r²SCAN+rVV10 finite-difference Γ-point phonons with their ground state (17 atoms, 60 k-points): 99 s on 16 vCPUs (Intel Xeon).", "r²SCAN DFPT permittivity and Born charges with their ground state (17 atoms, 60 k-points, further k-points of its own for the field's response): 12 s on 4 vCPUs (Intel Xeon 6975P-C).", "r²SCAN+rVV10 single point with band energies, 2 runs (17 atoms, 60 k-points): 11 s (bands at 105 k-points) and 20 s (bands at 197 k-points) on 16 vCPUs (Intel Xeon).", "r²SCAN+rVV10 single point with band energies, 4 runs (17 atoms, 60 k-points): from 10 s (bands at 1 k-point) to 23 s (bands at 20 k-points) on 4 vCPUs (Intel Xeon), summing to 57 s.", "Together these used 39 vCPU-minutes."]}}